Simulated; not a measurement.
{"formula": "CaMg(AsO4)F", "space_group": "C2/c", "property": "point defect", "of": {"defect": "O on F's site"}, "method": {"name": "HSE06 supercell at one k-point, with the atoms held where r²SCAN left them after a search in PBEsol, and corrected for its size", "program": "VASP 6.6.1, with our DFT code for the band gap and the permittivities, and pydefect 0.10.1 for the correction"}, "notes": ["Each charge's spin was chosen at a k-point that splits degenerate levels, and in PBEsol unless another came close there, so a higher one may be the true one. Only the nearest neighbours are listed, so longer bonds may be left out.", "The remaining notes are on the crystal's structure and ground state.", "The gap in r²SCAN is typically 20 to 30% too narrow, by our tests."], "caution": "Some of these results are doubtful; see the notes after them.", "values": {"host_band_gap_eV": 6.32, "stable_charges": null, "transition_levels": [{"charges": "+3/+2", "above_valence_band_eV": 0.17, "below_conduction_band_eV": 6.15}, {"charges": "+2/0", "above_valence_band_eV": null, "below_conduction_band_eV": null}, {"charges": "0/-1", "above_valence_band_eV": 3.27, "below_conduction_band_eV": 3.05}]}, "structure": {"cell": {"a": 6.698, "b": 8.944, "c": 7.066, "beta": 113.42}, "sites": [["Ca", "4e", 0, 0.3322, 0.25], ["Mg", "4a", 0, 0, 0], ["As", "4e", 0, 0.6787, 0.25], ["O", "8f", 0.1133, 0.2152, 0.6203], ["O", "8f", 0.179, 0.438, 0.9231], ["F", "4e", 0, 0.0818, 0.25]], "relaxed_in": "r²SCAN", "starting_structure": "a calculated one from the Materials Project"}, "ground_state": {"method": "r²SCAN", "program": "our DFT code", "energy_above_hull_meV_per_atom": 0, "magnetic_order": "none"}, "notes_on_the_results": {"notes": ["Charges from +3 to −1 were calculated, in a supercell of 80 atoms whose images lie 10.0 Å apart. There, at one mean-value k-point, away from Γ, VASP relaxed about 26 defect structures with PBEsol, and then, with r²SCAN, the best at each charge that the defect held. A relaxation stops, often at its first step in the second functional, once it is predicted to gain under 4 meV more in the first or 8 meV in the second, and that gain is counted. One that runs out of steps may have up to 50 meV left. The size correction (after Kumagai and Oba) uses a static permittivity of 7.9 to 15.1 by axis.", "VASP then ran HSE06 on five of the defect's structures and on the perfect cell, with the atoms held. Those are the states that were stable in r²SCAN or might become so, and the hybrid hasn't tested any other charge. The valence-band top is the perfect cell's highest level, moved by r²SCAN's step from its k-point to the true top, and the gap of 6.3 eV is HSE06's by our DFT code.", "At a charge of +1 it was run only without spin, between two states that have spin. So a lower state there may have been missed, and the level that skips it isn't settled.", "As the Fermi level rises through the gap, the defect's charge seems to go from +3 to +2, then 0, then −1. (+3/+2) lies 0.17 eV above the valence-band top and 6.15 eV below the conduction-band bottom. (+2/0) isn't settled, and came out 1.42 eV above the valence-band top and 4.89 eV below the conduction-band bottom. It takes more than one electron at once, but there the charge +1 lies 0.07 eV higher, so near that a negative U isn't shown. (0/−1) lies 3.27 eV above the valence-band top and 3.05 eV below the conduction-band bottom.", "At a charge of −1, it has 2 Mg at 1.85 Å and 1 Ca at 2.08 Å, where F had 2 Mg at 1.91 Å and 1 Ca at 2.24 Å. At a charge of 0, with one unpaired electron and 90% of the atoms' spin on one O, it has 2 Mg at 1.95 Å and 1 Ca at 2.28 Å, where F had 2 Mg at 1.91 Å and 1 Ca at 2.24 Å. At a charge of +2, with one unpaired electron and 97% of the atoms' spin on two O, it has 1 O at 1.36 Å and 2 Mg at 2.00 to 2.04 Å, where F had 2 Mg at 1.91 Å and 1 Ca at 2.24 Å (of which 1 Ca is now 2.47 Å away), and lies 0.5 Å off the site, and one O atom has moved 1.0 Å towards the defect's site. At a charge of +3, with two unpaired electrons and 87% of the atoms' spin on two O, it has 1 O at 1.26 Å, where F had 2 Mg at 1.91 Å and 1 Ca at 2.24 Å (of which 1 Ca is now 2.90 Å away and 2 Mg are now 2.17 to 2.35 Å away), and lies 1.1 Å off the site, and one As atom has moved 0.9 Å away from the defect's site.", "At a charge of +3, HSE06 leaves a force of 2.7 eV/Å, net of any in the perfect cell, on an atom, so that state might gain up to some tenths of an eV by relaxing.", "Where this defect's charge is +3 or +2, an atom has left its site, or a carrier lies some way off, so the defect has no clear centre. The size correction's point charge is then put at whichever of several places, among the defect's parts, makes the correction largest. One point charge describes so extended a defect only roughly, so those energies and their levels are less sure.", "At a charge of +3 at least one starting structure didn't settle, or rearranged the whole cell, and is left out. That near the valence-band top, and at so high a charge, (+3/+2) may not lie in the gap at all, given the error of the correction for the cell's size.", "In the study in r²SCAN, the last hole at a charge of +3 is bound hardly more deeply, if at all, than one that traps itself in the perfect crystal, which gains 1.13 eV with its self-interaction avoided. So it may belong or pass to the host, and that charge may not be stable. HSE06 often makes so wide a gap too narrow, by a few tenths of an eV or, in the widest, by over 2 eV, so levels may lie further from one edge or both than is given, and one just inside the true gap may be missed.", "At positive charges the search also started with this O bonded to a neighbouring atom. Where that left a charge with several likely forms, r²SCAN relaxed each, and chose among them. A lower form that none of the starts leads to isn't ruled out.", "The remaining notes are on the crystal's structure and ground state.", "The crystal's relaxation began in space group Cc with 16 atoms in the primitive cell, and ended within 0.03 Å of the higher symmetry of space group C2/c."], "on_the_method": {"known_error": "This sort of defect wasn't checked systematically, but donors' levels deeper than 0.1 eV were 0.3 eV from measured ones on average, and anion vacancies' 0.5 eV."}}, "run_times": {"this_property": ["Our DFT code, r²SCAN single point (16 atoms, 48 k-points): 9 s on 4 vCPUs (AMD EPYC).", "Our DFT code, HSE06 single point (16 atoms, 30 k-points): 26 s on 16 vCPUs (AMD EPYC).", "Our DFT code, r²SCAN single point with band energies (16 atoms, 120 k-points, bands at 4 k-points): 17 s on 4 vCPUs (AMD EPYC).", "Our DFT code, r²SCAN DFPT Γ-point phonons, permittivity and Born charges with their ground state (16 atoms, 48 k-points, further k-points of its own for the field's response): 34 s on 16 vCPUs (AMD EPYC).", "pydefect, finite-size charge corrections, 32 runs: 2 to 6 s each on 4 vCPUs (AMD EPYC), summing to 1.8 min.", "Its runs, timed or not, include those on the perfect crystal, and the semilocal search for the defect's structures."]}}